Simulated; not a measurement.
{"formula": "Y2CuZn16", "space_group": "R3m", "property": "electric field gradients and quadrupole couplings", "method": {"name": "r²SCAN", "program": "dft", "known_error": "In our tests on 74 crystals, 83 quadrupole couplings of various elements lay typically 10% from the measured ones, and within 25% four times in five, though small ones can be far off."}, "notes": ["The gradients are for atoms at rest. Vzz is the tensor's principal value of largest size. A coupling is the size of eQVzz/h, for the isotope's tabulated quadrupole moment Q (Stone, IAEA, INDC(NDS)-0833, 2021). A site's number counts its element's sites in the structure's order."], "values": {"sites": {"Y1": {"Vzz_1e21_V_per_m2": -0.32, "asymmetry": 0.0}, "Y2": {"Vzz_1e21_V_per_m2": -0.98, "asymmetry": 0.0}, "Cu": {"Vzz_1e21_V_per_m2": -1.64, "asymmetry": 0.0, "Vzz_axis": "along c (towards a neighbouring Zn)", "isotope": "63Cu", "quadrupole_coupling_size_MHz": 8.73, "highest_NQR_line_MHz": 4.36}, "Zn1": {"Vzz_1e21_V_per_m2": -3.36, "asymmetry": 0.0, "isotope": "67Zn", "quadrupole_coupling_size_MHz": 9.92, "highest_NQR_line_MHz": 2.98}, "Zn2": {"Vzz_1e21_V_per_m2": 1.52, "asymmetry": 0.06, "isotope": "67Zn", "quadrupole_coupling_size_MHz": 4.47, "highest_NQR_line_MHz": 1.34}, "Zn3": {"Vzz_1e21_V_per_m2": -1.05, "asymmetry": 0.79, "isotope": "67Zn", "quadrupole_coupling_size_MHz": 3.1, "highest_NQR_line_MHz": 0.849}, "Zn4": {"Vzz_1e21_V_per_m2": 1.33, "asymmetry": 0.69, "isotope": "67Zn", "quadrupole_coupling_size_MHz": 3.93, "highest_NQR_line_MHz": 1.09}, "Zn5": {"Vzz_1e21_V_per_m2": -3.21, "asymmetry": 0.57, "isotope": "67Zn", "quadrupole_coupling_size_MHz": 9.48, "highest_NQR_line_MHz": 2.7}}}, "structure": {"cell": {"a": 8.821, "c": 12.95}, "sites": [["Y", "3a", 0, 0, 0], ["Y", "3a", 0, 0, 0.3287], ["Cu", "3a", 0, 0, 0.5649], ["Zn", "3a", 0, 0, 0.762], ["Zn", "9b", 0.1642, 0.8358, 0.15], ["Zn", "9b", 0.1639, 0.8361, 0.4965], ["Zn", "9b", 0.1707, 0.8293, 0.844], ["Zn", "18c", 0.0412, 0.3745, 0.3296]], "relaxed_in": "r²SCAN", "starting_structure": "a calculated one from the Alexandria database"}, "ground_state": {"method": "r²SCAN", "program": "dft", "energy_above_hull_meV_per_atom": 13, "magnetic_order": "none"}, "notes_on_the_results": {"notes": ["By Löwdin's projections, Cu's d orbitals hold 9.81 electrons, and dxy + dx²−y² − (dxz + dyz)/2 − dz² is 0.00, with z along the axis of Vzz. These counts move charge from anions to cations, so they compare only between sites with like neighbours, and to about 0.03 electron. A positive imbalance makes Vzz more positive, but uneven p orbitals, which aren't counted, often outweigh it.", "At Y1, Y2, Zn1, Zn2, Zn3, Zn4 and Zn5, a coarser mesh of k-points may change the gradient by up to a quarter, or by 0.04 × 10²¹ V/m² where it is small."]}, "run_times": {"this_property": ["r²SCAN single point with electric field gradients, 2 runs (19 atoms): 27 s (400 k-points) and 44 s (704 k-points) on 16 vCPUs (AMD EPYC).", "r²SCAN single point (19 atoms, 400 k-points): 36 s on 16 vCPUs (AMD EPYC).", "Together these used 29 vCPU-minutes."]}}